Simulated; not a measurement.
{"formula": "CdZnTe2", "space_group": "P-4m2", "property": "point defect", "of": {"defect": "Zn on Cd's site"}, "method": {"name": "r²SCAN+rVV10 supercell at one k-point, searched from several starting structures in PBEsol, corrected for its size, and set against HSE06's band edges", "program": "VASP 6.6.1, with our DFT code for the band edges and the permittivity, and pydefect 0.10.1 for the correction", "known_error": "This sort of defect wasn't checked systematically, but donors' levels deeper than 0.1 eV were 0.4 eV from measured ones on average, and anion vacancies' 0.6 eV; formation energies were 0.5 eV off for Schottky and Frenkel pairs, nearly all in halides, and a like calculation of neutral oxygen vacancies was 0.8 eV off."}, "notes": ["Charges from +2 to −2 were calculated, in a supercell of 48 atoms whose images lie 11.8 Å apart. There, at one mean-value k-point, away from Γ, VASP relaxed 13 defect structures with PBEsol, and then, with r²SCAN+rVV10, the best at each charge that the defect held. A relaxation stops, often at its first step in the second functional, once it is predicted to gain under 4 meV more in the first or 8 meV in the second, and that gain is counted. One that runs out of steps may have up to 50 meV left. The size correction (after Kumagai and Oba) uses a static permittivity of 10.4 to 10.6 by axis.", "An electron that might trap itself beside it wasn't sought. Only the nearest neighbours are listed, so longer bonds may be left out.", "The remaining notes are on the crystal's structure and ground state.", "The gap in r²SCAN+rVV10 is typically 20 to 30% too narrow, by our tests.", "With spin–orbit coupling a gap in r²SCAN+rVV10 is usually too narrow, so it needn't be nearer the real one than the gap without."], "caution": "Some of these results are doubtful; see the notes after them.", "values": {"host_band_gap_eV": 1.82, "stable_charges": [0], "transition_levels": [], "formation_energy_with_fermi_level_at_valence_band_top_eV": {"0": 0.01}, "formation_energy_with_fermi_level_in_mid_gap_eV": 0.01, "growth_for_these_energies": {"favours_the_defect": "most", "chemical_potentials_from_elements_at_0_K_eV": {"Zn": -0.04, "Cd": 0.0}, "in_equilibrium_with": ["the phases into which the crystal would decompose, in its place", "solid ZnTe from the Materials Project"]}}, "structure": {"cell": {"a": 4.436, "c": 6.346}, "sites": [["Cd", "1a", 0, 0, 0], ["Zn", "1c", 0.5, 0.5, 0.5], ["Te", "2g", 0, 0.5, 0.2705]], "relaxed_in": "r²SCAN+rVV10", "starting_structure": "an ordered model of a disordered alloy, made by putting other elements into a structure from the Materials Project or the Crystallography Open Database and relaxing it with the learned potential PET-OMat"}, "ground_state": {"method": "r²SCAN+rVV10", "program": "our DFT code", "energy_above_hull_meV_per_atom": 12, "magnetic_order": "none"}, "notes_on_the_results": {"notes": ["Aligned by the mean electrostatic potential, HSE06's valence-band top lies 0.24 eV below r²SCAN+rVV10's, and its conduction-band bottom 0.21 eV above r²SCAN+rVV10's, whose gap is 1.37 eV with the supercell's settings. These values leave out spin–orbit coupling, which narrows the ground state's gap by 0.27 eV. Unless it is said below, a deep level stays put while those edges move, so its depth changes by that edge's shift.", "The defect is neutral at every Fermi level, with no level in the gap.", "At a charge of 0, it has 4 Te at 2.66 Å, where Cd had 4 Te at 2.80 Å.", "These energies put the crystal 12 meV per atom above its competing phases of other formulas, which is within the functional's error, so it is taken as level with them, which narrows the chemical potentials' range or fixes them.", "With the Fermi level at the valence-band top, the formation energy is 1.31 eV at a charge of +2. By these runs that charge is never stable, and in a larger cell the defect may not keep it.", "The remaining notes are on the crystal's structure and ground state.", "Another structure of this formula, one from the Materials Project in space group I-42d, lies 8 meV per atom below the crystal."]}, "run_times": {"this_property": ["Our DFT code, r²SCAN single point, 2 runs (4 atoms): 5 s (72 k-points) and 7 s (294 k-points) on 4 vCPUs (AMD EPYC).", "Our DFT code, r²SCAN single point with band energies, 3 runs (4 atoms): from 4 s (72 k-points, bands at 13 k-points) to 10 s (72 k-points, bands at 66 k-points) on 4 vCPUs (AMD EPYC), summing to 18 s.", "Our DFT code, HSE06 single point with band energies (4 atoms, 108 k-points, bands at 2 k-points): 22 s on 16 vCPUs (Intel Xeon).", "Our DFT code, r²SCAN DFPT Γ-point phonons, permittivity and Born charges with their ground state (4 atoms, 245 k-points, 700-point k-mesh for the density and further k-points of its own for the field's response): 1.8 min on 4 vCPUs (Intel Xeon Platinum 8375C).", "pydefect, finite-size charge corrections, 13 runs: 1 to 2 s each on 4 vCPUs (AMD EPYC), summing to 19 s.", "Its runs, timed or not, include those on the perfect crystal, and any on an element, but not those behind its hull of competing phases."]}}